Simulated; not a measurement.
{"film": "Ru", "face": "Ru(0001)", "precursor": "Ru(acac)2(CO)2", "co_reactants": ["NH3"], "abbreviations": {"Hacac": "acetylacetone (enol), C5H8O2", "acac": "acetylacetonate, C5H7O2"}, "about": "A calculated cycle of thermal atomic layer deposition (ALD), in growth on one face of the film itself, so it says nothing of nucleation on another material. Its values are calculated, and use a measurement only where they say so. The precursor and the process may never have been tried, and volatility wasn't calculated. * marks an adsorbed species, (g) a gas and (s) a solid. Formulas show which atoms are joined, and no multiple bonds.", "caveat": "In rev-vdW-DF2's tests of this slab with Cl, CO and an adatom, a finer k-mesh than the energies' moved an energy of adsorption by up to 0.01 eV (0.5%), a wider cell (where the site was the same) by 0.01 eV (0.6%), and more held layers by 0.07 eV (3.3%), where the percentages are of those energies' mean size.", "series": ["Thermal ALD on Ru(0001) with NH3, in which the metal's precursor changes", "Thermal ALD on Ru(0001) from Ru(acac)2(CO)2, in which the co-reactant changes", "Thermal ALD from Ru(acac)2(CO)2 and NH3, in which the film or its face changes"], "conditions": "Ru(acac)2(CO)2 at 10 Pa for 2 s, then NH3 at 100 Pa for 10 s, each followed by 5 s in vacuum.", "method": {"slab": "The slab was cut from the crystal at rev-vdW-DF2's lattice (a = 2.711, c = 4.276 Å), and is 6.4 Å thick, with its lowest 50% of atoms held.", "dft": "Plane-wave PAW DFT in our DFT code. Each adsorbed fragment and each step was calculated alone on a slab about 11 to 14 Å wide. Learned potentials proposed poses and paths, and rev-vdW-DF2 gave the structures and the adsorbates' harmonic vibrations. r²SCAN+rVV10, optB88-vdW and RPBE are single points on those. optB88-vdW is close kin to rev-vdW-DF2, so their agreement shows little. RPBE has no dispersion, and can leave a molecule unbound on those structures, which acts as a false barrier to its landing, so its kinetics means little for bulky precursors.", "network": "The steps were listed by rule: the loss of each ligand, the scissions of small fragments, chosen transfers of H and of ligands, and the ways to volatile products. A step outside that list may be faster. A metal complex or silane that any of our cycles doses is taken only in the pose in which it lands, even where a step makes it on the face. Some have a form that is lower by 0.2 to about 2 eV, so such a step can be far too slow. A larger ligand breaks down only by the one or two routes that a rough search with the learned potential PET-MAD found easiest, and takes H in one order. That choice matters: for one Ru precursor, adding other cycles' carbon fragments cut the growth 7 to 600 times, and the precursor's own deposition thousands of times.", "rates": "Harmonic transition-state theory, on the adsorbates' own modes less a saddle's lowest, with those under 50 cm⁻¹ raised to that, and ideal gases with their full entropy. There's no tunnelling, and equivalent paths count once. Diffusion and a molecule's landing in its adsorbed state are assumed to have no barrier. An atom joins or leaves a solid, with no barrier, as a bare adatom. On a flat face a lone one usually lies well above the solid, so the last ligand may leave more easily at a real step or island. A metal atom can also do so with one of the face's O, as at a kink, and in a further run with one halogen. Either can give etching, which may or may not be real. Where DFT's layers of a compound film's own elements, or of Al or Zn, gather into islands, atoms also pass straight between those and the solids, which can speed etching as well as growth, though a step's values are a lone adatom's. Other atoms first have to leave theirs.", "simulation": "Our own mean-field rate equations, with 15 sites a nm² and nothing fitted to measurements, ran from the clean face for up to 100 cycles. Residues can go on building up for thousands, so even a growth that isn't marked as still changing may later fall, or stop. By-products never return, one with a metal, Si or B but no C or H leaves no faster than its vapour pressure in that functional allows (where it isn't also a reactant, and the calculated solids and 100 Pa of O2 can make it up; RPBE's is often many powers of ten above the others', and can give false etching), and the face keeps its structure. In a cycle, residues stay on top and block the face, and a solid that their chemical potentials favour is only noted. The precursor was also run by itself, on the steps that all its cycles on this face share, and once more with its metal's carbides, nitrides, oxides and phosphides free to grow and one atomic layer of the film within reach. Any carbon of its own can also become graphite, with no barrier, in a third such run, and in no other. In those three its own O, and its N except on a nitride, are crowded as its other fragments are. No other solid has a surface of its own, so the model can miss the growth of an oxide that ends a real window. The cycles ended sooner only where they repeated exactly, or were very slow to integrate. Any others are marked as still changing if their deposit varied by over 5% plus 0.005 atoms a nm² in the last 30, unless they swing. A swing's mean can depend on the time steps. Bare foreign adatoms that are under 1e-20 a site name no solid, unless the face also holds islands of them, or bare carbon chains.", "crowding": "A fragment's binding weakens as in DFT's layers of it, or of one with the same two or more atoms other than H, and steeply beyond the densest, which a small cell can make too sharp for a large ligand. Any other, and NH3, is raised by the layer's spreading pressure times its van der Waals footprint, and if it's volatile by at most its binding. Any attraction in DFT's layers is left out, unless single atoms gather into islands. A gas with a calculated vapour pressure counts as volatile above 1e-4 Pa, a sharp switch that can itself start or stop the growth. Only this cycle's own layers lend their curves, so another cycle on this face may crowd the same fragment differently. A molecule that may lie on top of the layer takes almost no room, so one that evaporates slowly can pile up past a layer. A metal complex's saddle is raised as its reactants are, and any other by the mean of its two sides. There are no hydrogen bonds between unlike species, so NH3 and H2O are hindered too much. In 5678 of our rev-vdW-DF2 calculations of a fragment or a saddle in a layer of another, made after this rule was chosen, the mean rise was 0.52 eV, and 0.80 eV by this rule, whose mean error was 0.50 eV (77% of the rises' mean size). 40% of those layers were of O, CO, Cl or F, and 75% on pure metals. A full layer can jam, since a step's products need their whole size in it, which can give a false lack of growth. Growth can be very sensitive to those sizes: making one residue 7% smaller cut one cycle's a hundredfold, and giving fragments that differ only in H their own sizes, in place of one, moved some onsets by over 200 K, in several functionals alike. The model also assumes that H crowds only H, that bare metal atoms crowd only each other, that a co-reactant's own O, N, halogen, Si, B, Al or Zn species crowd only each other (but for O beside a halide or oxide precursor), and that all the rest crowd each other. In DFT's layers those groups do crowd each other. The assumption stands in for a real layer's defects and for reactions on top of it, so the groups' amounts can add up to more than a real face holds. One further run has a single group. Where a layer was calculated in two cells, and its lone fragment binds more strongly in the wider one than in the narrower, that gain is left out, as is any smaller repulsion."}, "checks_against_measurements": ["This model missed our pass mark against published processes (70% of each outcome right, and temperatures within 50 K, better than guessing their median and 75% in order). So did an earlier version, whose cases guided its changes. It ran at its own doses, on flat faces, and is fitted to no case, but wasn't built blind to any. Growth counted, self-limited or not, at any temperature that the paper tried, unless one foreign solid stayed favoured. The figures are rev-vdW-DF2's. Its new cases are too few for a pass. Of 6 processes that grew the metal, it grew it in 3, but all of those are just old cases with one more dose. In 6 that grew an oxide or a nitride, it grew no metal, but nothing else either. For 7 precursors, its temperatures of decomposition were a mean 219 K from the published ones (42% of the absolute temperature; +162 K with its sign), or 120 K (23%; +40 K) if their carbon can become graphite, against 85 K for guessing their median. Many of the published ones are only upper bounds, and one is disputed. On the old cases, which are no test of the changes, it grew the metal in 19 of the 24 that did (RPBE in 4, and rev-vdW-DF2 in 2 if every adsorbate crowds every other), and wrongly in 3 of the 11 that didn't. It was off by 78 K (16%; +58 K) in 18 lowest reported temperatures of growth, against 47 K for guessing, and by 267 K (50%; +255 K) in 8 of decomposition, or 126 K (24%; +37 K) with graphite, against 86 K. Temperatures outside 50 to 650 °C count as those ends, and without graphite 9 of the 15 precursors didn't decompose below 650 °C. Most of the processes that grew the metal burn the ligands of Ru, Rh or Ir, and none confirms the model's growth from a chloride, or of a silicide or an aluminide.", "Against the tabulated enthalpies of 26 whole reactions of 12 precursors (halides, carbonyls and RuO₄), for each molecule of precursor, the mean absolute error was 1.57 eV (47% of the mean size) in rev-vdW-DF2, 1.59 (47%) in r²SCAN+rVV10, 1.94 (57%) in optB88-vdW and 1.76 (52%) in RPBE. Every one was too far uphill in every method, so the methods' spread doesn't show this error. VASP repeated three of them in all but RPBE, and was a further 0.05 to 0.36 eV uphill (2% to 13% of the error). In rev-vdW-DF2, 93 differences between them of over 0.3 eV (5.1 on average) were 15% off, and 95% had the right sign. So rev-vdW-DF2 missed our pass mark (0.5 eV and 15%). For 3 that burn two precursors' ligands, the mean absolute error was 5.53 eV (8.9% of the mean size) in rev-vdW-DF2, 4.46 (7.1%) in r²SCAN+rVV10, 5.67 (9.1%) in optB88-vdW and 4.88 (7.8%) in RPBE. So rev-vdW-DF2 missed our pass mark (the same).", "Against 15 barriers of small molecules on Ru, Rh, Ir and NiAl, derived from measurements (three are those of functionals that match molecular beams, one of them RPBE), the mean absolute error was 0.41 eV (46% of the mean size) in rev-vdW-DF2, 0.50 (55%) in r²SCAN+rVV10, 0.35 (39%) in optB88-vdW and 0.16 (18%) in RPBE. On average rev-vdW-DF2 put the 7 from the gas 0.56 eV (77%) too low, the 5 splittings on the surface 0.29 eV (31%) too low and the 3 recombinations 0.28 eV (22%) too high. In rev-vdW-DF2, 29 differences between them of over 0.2 eV (0.87 on average) were 58% off, and 86% had the right sign. So rev-vdW-DF2 missed our pass mark (0.2 eV and 25%, with differences under 50% off and 85% right in sign). RPBE met it. Trends between faces are barely tested. No measured case had a halogen, a precursor or a large ligand, or was on Mo or a silicide.", "Against 9 binding energies of H, O and small molecules on Ru, Rh and Ir, derived from measurements, the mean absolute error was 0.33 eV (29% of the mean size) in rev-vdW-DF2, 0.49 (43%) in r²SCAN+rVV10, 0.33 (29%) in optB88-vdW and 0.29 (25%) in RPBE. In rev-vdW-DF2, all of them were too strong. RPBE's error is mostly that of NH₃ and two alkanes, which it binds too weakly or not at all. In rev-vdW-DF2, 7 differences between them of over 0.2 eV (0.61 on average) were 25% off, and 100% had the right sign. So rev-vdW-DF2 missed our pass mark (0.2 eV and 25%, with differences under 50% off and 85% right in sign). Trends between faces are barely tested. No measured case had a halogen, a precursor or a large ligand, or was on Mo or a compound."], "this_network": {"fragments": 72, "steps": {"with a saddle": 111, "with no saddle on their lowest proposed path": 3, "with an estimated top": 1}, "layers": 17}, "how_steps_are_given": "Each functional's list is the reaction energy and the barrier (electronic, in eV), and log10 of the rate constant per second at 200, 300 and 400 °C. All are for the bare face, and count from reactants that lie apart, so crowding changes them. A rate is the constant times each reactant's coverage, and a landing's is for one site at its dose's pressure. The bonds and the prefactor are rev-vdW-DF2's, and the prefactor goes with the electronic barrier at 300 °C. The lists of fastest steps rank only scissions, chosen transfers and desorption, and not additions or most other reverse steps, which may be faster.", "cycle": {"simulation": "rev-vdW-DF2's at 400 °C", "outcome": "self-limited growth", "its last cycle's balance for each Ru atom, to two figures, without traces but with side reactions, which an endless supply of gas can make huge": "Ru(acac)2(CO)2(g) + 6.5 NH3(g) → Ru(s) + 6 HCN(g) + 6 CO(g) + 14 H2(g) + 0.25 N2(g)", "route": "One closed route along that cycle's net flows, for one unit of Ru. Others run beside it, so its net reaction needn't be the balance.", "net": {"reaction": "Ru(acac)2(CO)2(g) + 6 NH3(g) → Ru(s) + 6 HCN(g) + 6 CO(g) + 13 H2(g)", "electronic energy, and free energy at 200, 300 and 400 °C with each gas at 1 bar, in eV": {"rev-vdW-DF2": [21.36, 6.08, 3.6, 1.09], "r²SCAN+rVV10": [23.74, 8.45, 5.97, 3.47], "optB88-vdW": [20.59, 5.31, 2.82, 0.32], "RPBE": [19.05, 3.77, 1.29, -1.22]}, "agreement": "The functionals agree on the sign at 300 °C, where they differ by up to 4.68 eV, or 137% of its mean size.", "by_other_methods": {"about": "Enthalpy at 298 K, partly from measurement. The gases and the solid's free atoms are in each method, in Gaussians, with rev-vdW-DF2's vibrations. The atoms condense by their elements' measured enthalpies of sublimation (CRC Handbook, 2000), and a compound forms from its elements in rev-vdW-DF2. It has no spin–orbit coupling, whose lowering of a heavy atom would put deposition further downhill. No rate or simulation uses it. Against the tabulated enthalpies of 12 reductions of gaseous halides and oxides by H₂, the mean absolute error was 0.46 eV (20% of the mean size) in ωB97M-V, 0.55 (23%) in ωB97M(2) and 0.35 (15%) in CCSD(T). So ωB97M-V missed our pass mark (0.5 eV and 15%). On the 26 reactions by which the slabs' methods were checked, the mean absolute error was 0.72 eV (21% of the mean size) in ωB97M-V, 0.85 (25%) in ωB97M(2) and 0.32 (9.4%) in CCSD(T). On the 3 that burn ligands, the mean absolute error was 1.68 eV (2.7% of the mean size) in ωB97M-V, 1.68 (2.7%) in ωB97M(2) and 0.32 (2.1%) in CCSD(T) (on the 1 that gave a value). No scored case had Rh or Ir.", "enthalpy_at_25_°C_eV": {"CCSD(T)": 15.33, "ωB97M-V": 16.28, "ωB97M(2)": 16.26}}}, "doses": [{"dose": "Ru(acac)2(CO)2", "sum": "Ru(acac)2(CO)2(g) + 2 N* → Ru(s) + 2 HCN(g) + 6 CO(g) + 6 H2(g) + 2 C2*", "steps": [{"step": "Ru(acac)2(CO)2(g) → Ru(acac)2(CO)2*", "rev-vdW-DF2": [-2.88, 0.0, 3.6, 3.6, 3.6], "r²SCAN+rVV10": [-3.7, 0.0, 3.6, 3.6, 3.6], "optB88-vdW": [-2.76, 0.0, 3.6, 3.6, 3.6], "RPBE": [0.52, 0.52, -9.6, -8.7, -8.1]}, {"step": "Ru(acac)2(CO)2* → Ru(CH3C(O)CHC(CH2)O)(acac)(CO)2* + H*", "rev-vdW-DF2": [-1.63, 0.04, 13.0, 13.1, 13.1], "r²SCAN+rVV10": [-1.8, 0.05, 13.0, 13.1, 13.1], "optB88-vdW": [-1.52, 0.07, 13.0, 13.0, 13.0], "RPBE": [-0.78, 0.06, 13.0, 13.0, 13.1], "bonds_at_the_saddle": "C–H 1.41 Å", "log10_prefactor": 13.4}, {"step": "Ru(CH3C(O)CHC(CH2)O)(acac)(CO)2* → Ru(acac)(CO)2* + CH3C(O)CHC(CH2)O*", "note": "Its lowest proposed path had no saddle. Any further barrier is the height of a pose on that path over the lowest one.", "rev-vdW-DF2": [-0.63, 0.51, 7.4, 8.4, 9.0], "r²SCAN+rVV10": [-0.58, 0.58, 6.7, 7.7, 8.5], "optB88-vdW": [-0.45, 0.52, 7.3, 8.3, 8.9], "RPBE": [-0.52, 0.57, 6.7, 7.8, 8.5], "log10_prefactor": 12.8}, {"step": "Ru(acac)(CO)2* → Ru(acac)(CO)* + CO*", "rev-vdW-DF2": [0.14, 0.37, 10.6, 11.3, 11.9], "r²SCAN+rVV10": [0.18, 0.37, 10.5, 11.3, 11.8], "optB88-vdW": [-0.04, 0.27, 11.5, 12.1, 12.5], "RPBE": [-0.89, 0.07, 13.0, 13.1, 13.1], "bonds_at_the_saddle": "Ru–C 2.89 Å", "log10_prefactor": 14.5}, {"step": "Ru(acac)(CO)* → Ru(acac)* + CO*", "rev-vdW-DF2": [0.16, 0.18, 10.5, 10.7, 10.9], "r²SCAN+rVV10": [0.18, 0.18, 11.6, 11.6, 11.6], "optB88-vdW": [0.14, 0.27, 9.5, 9.9, 10.2], "RPBE": [0.0, 0.83, 3.6, 5.0, 6.0], "bonds_at_the_saddle": "Ru–C 2.34 Å", "log10_prefactor": 12.3}, {"step": "Ru(acac)* → Ru(CH3C(O)CHC(CH2)O)* + H*", "rev-vdW-DF2": [-0.72, 0.23, 10.7, 10.9, 11.0], "r²SCAN+rVV10": [-0.91, 0.08, 12.4, 12.2, 12.1], "optB88-vdW": [-0.56, 0.43, 8.6, 9.2, 9.5], "RPBE": [0.11, 1.06, 1.9, 3.6, 4.8], "bonds_at_the_saddle": "C–H 1.39 Å", "log10_prefactor": 12.9}, {"step": "Ru(CH3C(O)CHC(CH2)O)* → Ru* + CH3C(O)CHC(CH2)O*", "rev-vdW-DF2": [-0.05, 0.51, 7.1, 8.0, 8.7], "r²SCAN+rVV10": [-0.1, 0.51, 7.1, 8.0, 8.7], "optB88-vdW": [0.04, 0.51, 7.1, 8.0, 8.7], "RPBE": [0.18, 0.55, 6.7, 7.7, 8.4], "bonds_at_the_saddle": "Ru–O 2.33 Å", "log10_prefactor": 12.5}, {"step": "CH3C(O)CHC(CH2)O* → CH2C(O)CHC(CH2)O* + H*", "times": "2", "rev-vdW-DF2": [-0.6, 0.17, 11.9, 12.1, 12.2], "r²SCAN+rVV10": [-0.65, 0.18, 11.8, 12.0, 12.1], "optB88-vdW": [-0.53, 0.25, 11.0, 11.3, 11.5], "RPBE": [-0.47, 0.27, 10.9, 11.2, 11.4], "bonds_at_the_saddle": "C–H 1.44 Å", "log10_prefactor": 13.5}, {"step": "CH2C(O)CHC(CH2)O* → CH2C(O)CHC(CH)O* + H*", "times": "2", "rev-vdW-DF2": [0.43, 0.96, 4.6, 6.2, 7.2], "r²SCAN+rVV10": [0.42, 0.98, 4.4, 6.0, 7.1], "optB88-vdW": [0.56, 1.09, 3.3, 5.0, 6.3], "RPBE": [0.59, 1.13, 2.9, 4.7, 6.0], "bonds_at_the_saddle": "C–H 1.65 Å", "log10_prefactor": 14.6}, {"step": "CH2C(O)CHC(CH)O* → CH2C(O)CHC(C)O* + H*", "times": "2", "rev-vdW-DF2": [-0.2, 0.45, 9.4, 10.1, 10.6], "r²SCAN+rVV10": [-0.29, 0.41, 9.9, 10.5, 10.9], "optB88-vdW": [-0.16, 0.5, 8.9, 9.7, 10.2], "RPBE": [-0.2, 0.45, 9.4, 10.1, 10.5], "bonds_at_the_saddle": "C–H 1.62 Å", "log10_prefactor": 14.0}, {"step": "CH2C(O)CHC(C)O* → CH2C(CH)O* + CCO*", "times": "2", "rev-vdW-DF2": [0.13, 0.92, 5.1, 6.7, 7.9], "r²SCAN+rVV10": [0.21, 1.06, 3.6, 5.5, 6.9], "optB88-vdW": [0.12, 0.91, 5.2, 6.8, 8.0], "RPBE": [-0.25, 0.66, 7.9, 9.1, 9.9], "bonds_at_the_saddle": "C–C 1.93 Å", "log10_prefactor": 14.9}, {"step": "CH2C(CH)O* → CH2C(C)O* + H*", "times": "2", "rev-vdW-DF2": [-0.27, 0.37, 10.2, 10.7, 11.1], "r²SCAN+rVV10": [-0.33, 0.36, 10.3, 10.8, 11.2], "optB88-vdW": [-0.23, 0.41, 9.7, 10.3, 10.8], "RPBE": [-0.22, 0.41, 9.7, 10.3, 10.8], "bonds_at_the_saddle": "C–H 1.61 Å", "log10_prefactor": 14.0}, {"step": "CH2C(C)O* → CCO* + CH2*", "times": "2", "rev-vdW-DF2": [-0.27, 0.54, 8.8, 9.7, 10.3], "r²SCAN+rVV10": [-0.24, 0.63, 7.9, 9.0, 9.7], "optB88-vdW": [-0.24, 0.61, 8.1, 9.1, 9.8], "RPBE": [-0.49, 0.41, 10.3, 10.9, 11.3], "bonds_at_the_saddle": "C–C 1.91 Å", "log10_prefactor": 14.5}, {"step": "CCO* → CO* + C*", "times": "4", "rev-vdW-DF2": [-0.63, 0.38, 9.0, 9.6, 10.0], "r²SCAN+rVV10": [-0.81, 0.31, 9.7, 10.2, 10.6], "optB88-vdW": [-0.62, 0.43, 8.4, 9.2, 9.7], "RPBE": [-0.59, 0.44, 8.4, 9.1, 9.6], "bonds_at_the_saddle": "C–C 1.76 Å", "log10_prefactor": 13.0}, {"step": "CO* → CO(g)", "times": "6", "rev-vdW-DF2": [2.03, 2.03, -5.3, -1.7, 0.8], "r²SCAN+rVV10": [2.22, 2.22, -7.3, -3.4, -0.6], "optB88-vdW": [1.99, 1.99, -4.8, -1.3, 1.1], "RPBE": [1.65, 1.65, -1.2, 1.7, 3.7], "log10_prefactor": 16.2}, {"step": "CH2* → CH* + H*", "times": "2", "rev-vdW-DF2": [-0.59, 0.07, 12.9, 12.9, 13.0], "r²SCAN+rVV10": [-0.65, 0.06, 13.0, 13.0, 13.0], "optB88-vdW": [-0.57, 0.08, 12.7, 12.8, 12.8], "RPBE": [-0.55, 0.07, 12.8, 12.9, 12.9], "bonds_at_the_saddle": "C–H 1.50 Å", "log10_prefactor": 13.5}, {"step": "CH* + C* → CHC*", "times": "2", "rev-vdW-DF2": [0.3, 1.35, -1.4, 1.1, 2.9], "r²SCAN+rVV10": [0.41, 1.48, -2.8, 0.0, 1.9], "optB88-vdW": [0.32, 1.36, -1.5, 1.1, 2.8], "RPBE": [0.26, 1.31, -0.9, 1.5, 3.2], "bonds_at_the_saddle": "C–C 2.12 Å", "log10_prefactor": 13.0}, {"step": "CHC* → C2* + H*", "times": "2", "rev-vdW-DF2": [0.48, 1.31, 0.7, 2.9, 4.5], "r²SCAN+rVV10": [0.42, 1.31, 0.7, 2.9, 4.5], "optB88-vdW": [0.52, 1.35, 0.3, 2.6, 4.2], "RPBE": [0.55, 1.37, 0.0, 2.4, 4.0], "bonds_at_the_saddle": "C–H 1.60 Å", "log10_prefactor": 14.4}, {"step": "C* + N* → CN*", "times": "2", "rev-vdW-DF2": [0.95, 2.32, -10.8, -6.6, -3.6], "r²SCAN+rVV10": [1.06, 2.52, -13.0, -8.4, -5.1], "optB88-vdW": [0.9, 2.32, -10.9, -6.6, -3.6], "RPBE": [0.79, 2.24, -10.0, -5.8, -2.9], "bonds_at_the_saddle": "C–N 1.90 Å", "log10_prefactor": 13.8}, {"step": "CN* + H* → HCN*", "times": "2", "rev-vdW-DF2": [0.1, 0.85, 4.3, 5.9, 7.0], "r²SCAN+rVV10": [0.2, 0.9, 3.7, 5.4, 6.6], "optB88-vdW": [0.11, 0.86, 4.2, 5.8, 6.9], "RPBE": [0.16, 0.84, 4.4, 6.0, 7.1], "bonds_at_the_saddle": "C–H 1.47 Å", "log10_prefactor": 13.4}, {"step": "HCN* → HCN(g)", "times": "2", "rev-vdW-DF2": [2.05, 2.05, -4.6, -0.9, 1.7], "r²SCAN+rVV10": [2.3, 2.3, -7.3, -3.1, -0.2], "optB88-vdW": [1.86, 1.86, -2.7, 0.7, 3.1], "RPBE": [1.21, 1.21, 4.3, 6.4, 8.0], "log10_prefactor": 17.1}, {"step": "2 H* → H2*, with no saddle by assumption", "times": "6", "note": "Many starts of H2* fell apart as they relaxed on the learned potential PET-MAD, so the simulation lets it split and rejoin with no saddle, beside any path that has one. DFT didn't test that.", "reaction_energy_eV": {"rev-vdW-DF2": 0.71, "r²SCAN+rVV10": 0.77, "optB88-vdW": 0.67, "RPBE": 0.66}}, {"step": "H2* → H2(g)", "times": "6", "rev-vdW-DF2": [0.52, 0.52, 9.1, 9.9, 10.5], "r²SCAN+rVV10": [0.69, 0.69, 7.3, 8.5, 9.3], "optB88-vdW": [0.44, 0.44, 9.9, 10.6, 11.1], "RPBE": [0.28, 0.28, 11.6, 12.0, 12.3], "log10_prefactor": 14.5}, {"step": "Ru* → Ru(s)", "reaction_energy_eV": {"rev-vdW-DF2": -1.34, "r²SCAN+rVV10": -1.37, "optB88-vdW": -1.26, "RPBE": -1.24}}]}, {"dose": "NH3", "sum": "6 NH3(g) + 2 C2* → 4 HCN(g) + 7 H2(g) + 2 N*", "steps": [{"step": "NH3(g) → NH3*", "times": "6", "rev-vdW-DF2": [-1.19, 0.0, 5.3, 5.2, 5.2], "r²SCAN+rVV10": [-1.3, 0.0, 5.3, 5.2, 5.2], "optB88-vdW": [-1.17, 0.0, 5.3, 5.2, 5.2], "RPBE": [-0.64, 0.0, 5.3, 5.2, 5.2]}, {"step": "NH3* → NH2* + H*", "times": "6", "rev-vdW-DF2": [-0.18, 1.21, 1.0, 3.0, 4.4], "r²SCAN+rVV10": [-0.24, 1.24, 0.7, 2.8, 4.2], "optB88-vdW": [-0.12, 1.27, 0.4, 2.5, 3.9], "RPBE": [-0.01, 1.36, -0.6, 1.7, 3.2], "bonds_at_the_saddle": "N–H 1.42 Å", "log10_prefactor": 13.7}, {"step": "NH2* → NH* + H*", "times": "6", "rev-vdW-DF2": [-0.68, 0.69, 7.2, 8.2, 9.0], "r²SCAN+rVV10": [-0.77, 0.69, 7.2, 8.2, 9.0], "optB88-vdW": [-0.62, 0.75, 6.6, 7.7, 8.5], "RPBE": [-0.55, 0.79, 6.1, 7.3, 8.2], "bonds_at_the_saddle": "N–H 1.36 Å", "log10_prefactor": 14.3}, {"step": "NH* → H* + N*", "times": "6", "rev-vdW-DF2": [-0.18, 1.07, 3.3, 5.1, 6.3], "r²SCAN+rVV10": [-0.25, 1.1, 3.0, 4.8, 6.1], "optB88-vdW": [-0.13, 1.12, 2.9, 4.7, 6.0], "RPBE": [-0.15, 1.09, 3.2, 5.0, 6.2], "bonds_at_the_saddle": "N–H 1.44 Å", "log10_prefactor": 14.5}, {"step": "C2* + H* → CHC*", "times": "2", "rev-vdW-DF2": [-0.48, 0.82, 4.7, 6.3, 7.4], "r²SCAN+rVV10": [-0.42, 0.89, 4.1, 5.7, 6.9], "optB88-vdW": [-0.52, 0.83, 4.7, 6.3, 7.3], "RPBE": [-0.55, 0.82, 4.8, 6.3, 7.4], "bonds_at_the_saddle": "C–H 1.60 Å", "log10_prefactor": 13.5}, {"step": "CHC* → CH* + C*", "times": "2", "rev-vdW-DF2": [-0.3, 1.04, 2.1, 3.9, 5.3], "r²SCAN+rVV10": [-0.41, 1.07, 1.8, 3.7, 5.1], "optB88-vdW": [-0.32, 1.03, 2.2, 4.0, 5.4], "RPBE": [-0.26, 1.05, 2.0, 3.9, 5.2], "bonds_at_the_saddle": "C–C 2.12 Å", "log10_prefactor": 13.1}, {"step": "CH* → C* + H*", "times": "2", "rev-vdW-DF2": [0.05, 0.84, 5.2, 6.6, 7.6], "r²SCAN+rVV10": [-0.04, 0.82, 5.4, 6.8, 7.8], "optB88-vdW": [0.11, 0.9, 4.6, 6.1, 7.2], "RPBE": [0.12, 0.9, 4.7, 6.2, 7.2], "bonds_at_the_saddle": "C–H 1.62 Å", "log10_prefactor": 14.1}, {"step": "C* + N* → CN*", "times": "4", "values": "as above"}, {"step": "CN* + H* → HCN*", "times": "4", "values": "as above"}, {"step": "HCN* → HCN(g)", "times": "4", "values": "as above"}, {"step": "2 H* → H2*, with no saddle by assumption", "times": "7", "values": "as above"}, {"step": "H2* → H2(g)", "times": "7", "values": "as above"}]}]}, "competing_reactions": {"fastest_steps_of_each_reactant_and_ligand": {"Ru(acac)2(CO)2*": [{"step": "Ru(acac)2(CO)2* → Ru(CH3C(O)CHC(CH2)O)(acac)(CO)2* + H*", "values": "as above"}, {"step": "Ru(acac)2(CO)2* → Ru(acac)2(CO)* + CO*", "rev-vdW-DF2": [-1.41, 0.1, 11.3, 11.6, 11.8], "r²SCAN+rVV10": [-1.51, 0.24, 9.8, 10.4, 10.8], "optB88-vdW": [-1.33, 0.02, 12.2, 12.3, 12.4], "RPBE": [-0.73, 0.04, 12.0, 12.2, 12.3], "bonds_at_the_saddle": "Ru–C 2.38 Å", "log10_prefactor": 12.5}, {"step": "Ru(acac)2(CO)2* → Ru(acac)(CO)2* + acac*", "note": "Its top is the highest of several saddles.", "rev-vdW-DF2": [-1.73, 0.7, 5.7, 7.0, 8.0], "r²SCAN+rVV10": [-1.67, 0.76, 5.0, 6.5, 7.6], "optB88-vdW": [-1.52, 0.62, 6.5, 7.7, 8.6], "RPBE": [-0.88, 0.78, 4.8, 6.3, 7.4], "bonds_at_the_saddle": "Ru–O 2.09 Å", "log10_prefactor": 13.2}, {"step": "Ru(acac)2(CO)2* → Ru(acac)2(CO)2(g)", "rev-vdW-DF2": [2.88, 2.88, -10.0, -4.5, -0.7], "r²SCAN+rVV10": [3.7, 3.7, -18.8, -11.7, -6.8], "optB88-vdW": [2.76, 2.76, -8.8, -3.5, 0.2], "RPBE": [-0.52, 0.0, 13.0, 13.1, 13.1], "log10_prefactor": 20.8}], "NH3*": [{"step": "NH3* → NH3(g)", "rev-vdW-DF2": [1.19, 1.19, 3.7, 5.6, 7.0], "r²SCAN+rVV10": [1.3, 1.3, 2.4, 4.6, 6.1], "optB88-vdW": [1.17, 1.17, 3.9, 5.8, 7.2], "RPBE": [0.64, 0.64, 9.5, 10.4, 11.1], "log10_prefactor": 16.1}, {"step": "acac* + NH3* → Hacac* + NH2*", "rev-vdW-DF2": [0.41, 1.04, 1.7, 3.4, 4.7], "r²SCAN+rVV10": [0.44, 1.08, 1.2, 3.1, 4.4], "optB88-vdW": [0.43, 1.03, 1.7, 3.5, 4.8], "RPBE": [0.47, 1.14, 0.6, 2.6, 4.0], "bonds_at_the_saddle": "N–H 1.87 Å, O–H 1.01 Å", "log10_prefactor": 12.6}, {"step": "NH3* + O* → NH2* + OH*", "rev-vdW-DF2": [0.55, 1.15, 1.0, 3.0, 4.4], "r²SCAN+rVV10": [0.57, 1.22, 0.3, 2.4, 3.9], "optB88-vdW": [0.58, 1.14, 1.1, 3.1, 4.5], "RPBE": [0.66, 1.13, 1.2, 3.2, 4.6], "bonds_at_the_saddle": "N–H 2.07 Å, H–O 0.99 Å", "log10_prefactor": 13.1}, {"step": "NH3* → NH2* + H*", "values": "as above"}], "acac*": [{"step": "acac* → CH3C(O)CHC(CH2)O* + H*", "rev-vdW-DF2": [-0.54, 0.24, 12.0, 12.2, 12.4], "r²SCAN+rVV10": [-0.72, 0.12, 13.0, 13.1, 13.1], "optB88-vdW": [-0.45, 0.34, 11.0, 11.4, 11.7], "RPBE": [-0.41, 0.34, 11.0, 11.4, 11.7], "bonds_at_the_saddle": "C–H 1.43 Å", "log10_prefactor": 14.4}, {"step": "acac* + NH3* → Hacac* + NH2*", "values": "as above"}], "CO*": [{"step": "CO* → CO(g)", "values": "as above"}, {"step": "CO* → C* + O*", "rev-vdW-DF2": [-0.25, 2.03, -8.7, -5.1, -2.5], "r²SCAN+rVV10": [-0.44, 2.07, -9.1, -5.4, -2.8], "optB88-vdW": [-0.18, 2.13, -9.8, -5.9, -3.2], "RPBE": [0.21, 2.42, -12.9, -8.5, -5.4], "bonds_at_the_saddle": "C–O 1.77 Å", "log10_prefactor": 12.8}]}, "the_precursor_alone": {"about": "One dose and purge of the precursor on the clean face at 400 °C, in rev-vdW-DF2's simulation.", "gases_given_off_less_taken_up_per_nm2": {"H2(g)": 13, "CO(g)": 11, "Ru(acac)2(CO)2(g)": -1.9}, "left_on_each_nm2": {"C2*": 5.2, "C*": 0.55, "CHC*": 0.12, "CH*": 0.067}, "one_of_its_routes": "Ru(acac)2(CO)2(g) → Ru(s) + 6 CO(g) + 7 H2(g) + 3 C2*", "steps": [{"step": "Ru(acac)2(CO)2(g) → Ru(acac)2(CO)2*", "values": "as above"}, {"step": "Ru(acac)2(CO)2* → Ru(CH3C(O)CHC(CH2)O)(acac)(CO)2* + H*", "values": "as above"}, {"step": "Ru(CH3C(O)CHC(CH2)O)(acac)(CO)2* → Ru(acac)(CO)2* + CH3C(O)CHC(CH2)O*", "values": "as above"}, {"step": "Ru(acac)(CO)2* → Ru(acac)(CO)* + CO*", "values": "as above"}, {"step": "Ru(acac)(CO)* → Ru(acac)* + CO*", "values": "as above"}, {"step": "Ru(acac)* → Ru(CH3C(O)CHC(CH2)O)* + H*", "values": "as above"}, {"step": "Ru(CH3C(O)CHC(CH2)O)* → Ru* + CH3C(O)CHC(CH2)O*", "values": "as above"}, {"step": "CH3C(O)CHC(CH2)O* → CH2C(O)CHC(CH2)O* + H*", "times": "2", "values": "as above"}, {"step": "CH2C(O)CHC(CH2)O* → CH2C(O)CHC(CH)O* + H*", "times": "2", "values": "as above"}, {"step": "CH2C(O)CHC(CH)O* → CH2C(O)CHC(C)O* + H*", "times": "2", "values": "as above"}, {"step": "CH2C(O)CHC(C)O* → CH2C(CH)O* + CCO*", "times": "2", "values": "as above"}, {"step": "CH2C(CH)O* → CH2C(C)O* + H*", "times": "2", "values": "as above"}, {"step": "CH2C(C)O* → CCO* + CH2*", "times": "2", "values": "as above"}, {"step": "CCO* → CO* + C*", "times": "4", "values": "as above"}, {"step": "CO* → CO(g)", "times": "6", "values": "as above"}, {"step": "CH2* → CH* + H*", "times": "2", "values": "as above"}, {"step": "Ru* → Ru(s)", "values": "as above"}, {"step": "CH* + C* → CHC*", "times": "3", "values": "as above"}, {"step": "CHC* → C2* + H*", "times": "3", "values": "as above"}, {"step": "C* + H* → CH*", "rev-vdW-DF2": [-0.05, 0.79, 4.9, 6.4, 7.5], "r²SCAN+rVV10": [0.04, 0.86, 4.2, 5.8, 7.0], "optB88-vdW": [-0.11, 0.79, 5.0, 6.4, 7.5], "RPBE": [-0.12, 0.78, 5.1, 6.6, 7.6], "bonds_at_the_saddle": "C–H 1.62 Å", "log10_prefactor": 13.4}, {"step": "2 H* → H2*, with no saddle by assumption", "times": "7", "values": "as above"}, {"step": "H2* → H2(g)", "times": "7", "values": "as above"}]}, "by_thermodynamics": {"about": "Each reactant's most favourable overall reaction by itself or with the film, whatever its rate, among the calculated solids and this network's gases, by rev-vdW-DF2's free energy at 300 °C.", "Ru(acac)2(CO)2": {"reaction": "Ru(acac)2(CO)2(g) → Ru(s) + 11/2 C(s) + 3 CO2(g) + 7/2 CH4(g)", "electronic energy, and free energy at 200, 300 and 400 °C with each gas at 1 bar, in eV": {"rev-vdW-DF2": [-3.04, -6.67, -7.35, -8.02], "r²SCAN+rVV10": [-2.85, -6.47, -7.16, -7.82], "optB88-vdW": [-2.87, -6.49, -7.18, -7.85], "RPBE": [-3.36, -6.99, -7.67, -8.34]}, "agreement": "The functionals agree on the sign at 300 °C, where they differ by up to 0.51 eV, or 7% of its mean size."}, "NH3": {"reaction": "NH3(g) → 3/2 H2(g) + 1/2 N2(g)", "electronic energy, and free energy at 200, 300 and 400 °C with each gas at 1 bar, in eV": {"rev-vdW-DF2": [0.84, -0.01, -0.12, -0.24], "r²SCAN+rVV10": [0.99, 0.14, 0.03, -0.09], "optB88-vdW": [0.77, -0.08, -0.19, -0.31], "RPBE": [0.8, -0.05, -0.16, -0.28]}, "agreement": "The functionals disagree on the sign at 300 °C, where they differ by up to 0.22 eV, or 176% of its mean size."}}, "decomposition_in_the_gas": {"method": "Single points in Gaussian bases in our DFT code, on PBE0-D3(BJ) structures, for the single steps that a search with the learned potential OrbMol-v2 found likeliest. Saddles have transition-state theory's rates, and bonds that break without one a ceiling, from rejoining at every collision. The rates are for 10 Pa of the vapour in 100 Pa of N2, and are forward ones alone, so less is lost where the products rejoin. Surfaces, chains and routes of several steps aren't counted, and can be far faster. Against 5 measured rates of silanes' and aluminium alkyls' eliminations at high pressure, the rates were off by a mean factor of 18.1 in ωB97M-V, 19.8 in PBE0-D3(BJ) and 86.0 in r²SCAN-D4. As free-energy barriers, in ωB97M-V, 8 differences between them of over 0.2 eV (0.68 on average) were 29% off, and 100% had the right sign. So ωB97M-V missed our pass mark (tenfold, with differences under 50% off and 85% right in sign). No transition metal's rate was checked, nor the slowing at low pressure. These rates aren't in the simulation.", "Ru(acac)2(CO)2": {"fastest_at_400_°C": "Ru(acac)2(CO)2 → Ru(acac)2(CO) + CO", "log10 of a ceiling on the calculated channels' forward rate per second at 200, 300 and 400 °C": {"ωB97M-V": [0.8, 3.8, 5.8], "PBE0-D3(BJ)": [-1.2, 2.2, 4.5], "r²SCAN-D4": [-3.8, 0.0, 2.6], "ωB97M(2)": [-1.1, 2.2, 4.6], "CCSD(T)": [-0.4, 2.8, 5.1]}}, "NH3": {"fastest_at_400_°C": "NH3 → NH2 + H", "log10 of a ceiling on the calculated channels' forward rate per second at 200, 300 and 400 °C": {"ωB97M-V": [-38.2, -29.6, -23.6], "PBE0-D3(BJ)": [-36.8, -28.6, -22.7], "r²SCAN-D4": [-36.3, -28.1, -22.3], "ωB97M(2)": [-38.4, -29.8, -23.8], "CCSD(T)": [-37.9, -29.4, -23.5]}}}}, "simulated_growth": {"about": "Simulated every 25 °C. Growth is the metal's atoms a nm² in the last cycle, and counts from 0.15. It's unlimited, as in chemical vapour deposition, if it's over 30 or if a dose of the precursor by itself still deposits over a quarter as much after 200 to 1,900 s of it, on the shared steps, which lack any traps or routes that this cycle's add. That deposit may then still be changing, by tenfold or more. What one reactant deposits otherwise is named at about that share, and etching is a net loss of the metal. Such rates assume an endless supply of gas. Self-limited growth needn't be saturated, since the cycle may clear the residues that stop a reactant by itself. A window is where growth is self-limited, the metal's share of the deposit is within 9 at.% of the film's, the precursor doesn't go on depositing with its residues, and no foreign solid is named. One is named only if it's favoured at the end of every dose (in unlimited growth, of the precursor's), among the elements and the incomplete set of compounds, nearly all binary, that were calculated. The face also has to hold over one atom a nm² of each of its foreign elements, even if only in whole ligands, so a solid may be favoured within a window too. Of several, the one that gains most for each of its atoms is named, though another may be more stable. All four functionals put every checked deposition from a halide, a carbonyl or RuO4 too far uphill, by about half of its enthalpy's mean size, so a lack of growth, or etching, may be false even where they agree.", "doubt": "The precursor's carbon has no sink in the model's main runs, so any that stays shuts the face, and limits the growth by assumption. A lack of deposition by the precursor alone, or a window's upper end, is therefore no sign that it's stable. In the other limit, if its carbon can also become graphite with no barrier, which may be too easy, the precursor alone first goes on depositing at 175 °C in rev-vdW-DF2. Only bare C atoms and chains become graphite, so any other fragments can jam the face, and delay that by over 100 K. Whether rev-vdW-DF2 has a window rests on which adsorbates are assumed to crowd each other.", "rev-vdW-DF2": {"outcomes": {"50 to 300 °C": "no growth of Ru, with solid C favoured", "325 to 350 °C": "self-limited growth, with solid C favoured", "375 to 650 °C": "self-limited growth"}, "°C": [100, 150, 200, 250, 300, 350, 400], "Ru in a cycle": [0, 0, 0, 0.0086, 0.12, 0.93, 2.2], "Ru from the precursor alone, with no sink for its carbon": [0, 0, 0, 0, 0, 0, 0], "Ru from the precursor alone, if its residues can form solids, and its carbon graphite, with no barrier": [0, 0.061, 2.5, 49, 460, 2900, 14000], "C left in broken ligands by its first dose": [12, 14, 18, 14, 12, 12, 11], "at_300_°C_where_the_cycles_give_no_growth": {"left_on_each_nm2": {"N*": 6.8, "C2*": 2.5, "CHC*": 2.1, "CH*": 1.2}, "most_limiting_step": "C* + N* → CN*, in the dose and purge of NH3. Its barrier on the bare face is 2.32 eV. Made ten times faster both ways, it raises the growth a few cycles later from 0.12 to 0.41, the most of 20 tried that pile up no residue. Over the last 20 of 200 more cycles the mean growth is 0.41 with that haste, and 0.12 without."}}, "r²SCAN+rVV10": {"outcomes": {"50 to 325 °C": "no growth of Ru, with solid C favoured", "350 to 400 °C": "self-limited growth, with solid C favoured", "425 to 650 °C": "self-limited growth"}, "°C": [100, 150, 200, 250, 300, 350, 400], "Ru in a cycle": [0, 0, 0, 0, 0.019, 0.22, 1.7], "Ru from the precursor alone, with no sink for its carbon": [0, 0, 0, 0, 0, 0, 0], "Ru from the precursor alone, if its residues can form solids, and its carbon graphite, with no barrier": [0, 0.011, 0.47, 11, 160, 1400, 8300], "C left in broken ligands by its first dose": [13, 12, 16, 16, 12, 12, 12], "at_325_°C_where_the_cycles_give_no_growth": {"left_on_each_nm2": {"N*": 7.4, "C2*": 2.8, "CHC*": 2.1, "CH*": 1.2}, "most_limiting_step": "C* + N* → CN*, in the dose and purge of NH3. Its barrier on the bare face is 2.52 eV. Made ten times faster both ways, it raises the growth a few cycles later from 0.07 to 0.28, the most of 17 tried that pile up no residue. Over the last 20 of 200 more cycles the mean growth is 0.28 with that haste, and 0.07 without."}}, "optB88-vdW": {"outcomes": {"50 to 300 °C": "no growth of Ru, with solid C favoured", "325 to 375 °C": "self-limited growth, with solid C favoured", "400 to 650 °C": "self-limited growth"}, "°C": [100, 150, 200, 250, 300, 350, 400], "Ru in a cycle": [0, 0, 0, 0.0098, 0.12, 0.87, 2.1], "Ru from the precursor alone, with no sink for its carbon": [0, 0, 0, 0, 0, 0, 0], "Ru from the precursor alone, if its residues can form solids, and its carbon graphite, with no barrier": [0, 0.21, 8.0, 130, 960, 4900, 22000], "C left in broken ligands by its first dose": [12, 15, 17, 12, 12, 11, 11], "at_300_°C_where_the_cycles_give_no_growth": {"left_on_each_nm2": {"N*": 6.6, "C2*": 3.2, "CHC*": 1.5, "C*": 0.81}, "most_limiting_step": "C* + N* → CN*, in the dose and purge of NH3. Its barrier on the bare face is 2.32 eV. Made ten times faster both ways, it raises the growth a few cycles later from 0.12 to 0.41, the most of 24 tried that pile up no residue. Over the last 20 of 200 more cycles the mean growth is 0.41 with that haste, and 0.12 without."}}, "RPBE": {"outcomes": {"50 to 650 °C": "no growth of Ru"}, "°C": [100, 150, 200, 250, 300, 350, 400], "Ru in a cycle": [0, 0, 0, 0, 0, 0, 0], "Ru from the precursor alone, with no sink for its carbon": [0, 0, 0, 0, 0, 0, 0], "Ru from the precursor alone, if its residues can form solids, and its carbon graphite, with no barrier": [0, 0, 0, 0, 0, 0, 0], "C left in broken ligands by its first dose": [0, 0, 0, 0, 0, 0, 0], "at_400_°C_where_the_cycles_give_no_growth": {"left_on_each_nm2": {"N*": 4.1}, "most_limiting_step": "Ru(acac)2(CO)2* → Ru(CH3C(O)CHC(CH2)O)(acac)(CO)2* + H*, in the dose and purge of Ru(acac)2(CO)2. Its barrier on the bare face is 0.06 eV. Made ten times faster both ways, it raises the growth a few cycles later from 1.2e-07 to 2.2e-07, the most of 33 tried that pile up no residue. Over the last 20 of 200 more cycles the mean growth is 2.2e-07 with that haste, and 1.2e-07 without."}}, "rev-vdW-DF2, if every adsorbate crowds every other": {"50 to 300 °C": "no growth of Ru, with solid C favoured", "325 to 375 °C": "no growth of Ru", "400 to 425 °C": "no growth of Ru, with solid C favoured", "450 to 475 °C": "self-limited growth, with solid C favoured", "500 to 650 °C": "self-limited growth"}}, "one_simulated_cycle": {"about": "Cycle 4 of rev-vdW-DF2's simulation at 400 °C, on each nm². Only the largest amounts are given.", "doses": [{"dose": "Ru(acac)2(CO)2", "gases_given_off_less_taken_up": {"CO(g)": 13, "H2(g)": 12, "HCN(g)": 6.1, "Ru(acac)2(CO)2(g)": -2.2}, "left_after_its_purge": {"C2*": 4.8, "N*": 4.4, "C*": 1.0, "CN*": 0.14}}, {"dose": "NH3", "gases_given_off_less_taken_up": {"H2(g)": 18, "NH3(g)": -14, "HCN(g)": 6.8, "N2(g)": 0.54}, "left_after_its_purge": {"N*": 6.8, "CN*": 3.8}}]}, "simulated_window_up_to_400_°C": {"rev-vdW-DF2": "375 to 400 °C", "r²SCAN+rVV10": "none", "optB88-vdW": "400 °C", "RPBE": "none", "agreement": "The functionals disagree on whether there is one.", "rev-vdW-DF2, if every adsorbate crowds every other": "none", "what the precursor's own deposition leaves of each window if its carbon can also become graphite with no barrier": {"rev-vdW-DF2": "none", "optB88-vdW": "none"}, "caveat": "Within rev-vdW-DF2's window, a long dose of the precursor by itself favours solid C. It might go on decomposing on that solid, which the model can't show, so a real window may end far lower.", "solids_within_a_cycle": "At 400 °C rev-vdW-DF2 favours solid C after Ru(acac)2(CO)2, by 0.90 eV an atom. The model keeps such atoms on top, for another dose to remove, so a real film may be less pure, or that solid.", "self-limited growth, without the window's other conditions": {"rev-vdW-DF2": "325 to 400 °C", "r²SCAN+rVV10": "350 to 400 °C", "optB88-vdW": "325 to 400 °C", "RPBE": "none"}}}